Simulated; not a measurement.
{"formula": "Ba2SrRuO6", "space_group": "I4/m", "property": "electronic permittivity and Born charges", "method": {"name": "HSE06 perturbation theory, with the ions held, on the structure from r²SCAN, in its magnetic order", "program": "dft", "known_error": "In our tests of HSE06 on 15 magnetic insulators, beside four in which it gave no value or didn't finish, the electronic permittivity was typically 6% from the measured one, and no crystal's mean error was much over 10%, except in two compounds of Eu, whose values were 20 and 51% too high, but no tested crystal had a moment on a 4d or 5d metal."}, "notes": ["HSE06, or a U, can also open a gap in a crystal that is really a metal, and an insulator's response then doesn't apply to it.", "The indices and the reflectance, at normal incidence, hold well below the gap and above the vibrations, and the polarisability is by Clausius and Mossotti's relation. A single permittivity is a mean over directions, and the single index and the reflectance follow from the mean electronic permittivity. The principal indices are listed lowest first, and the birefringence is their spread.", "Tensors have x along a and y in the plane of a and b, and a Born tensor is that of the atom at its site's listed position, with a row for each direction of the field. An element's sites are numbered in the structure's order.", "The structure's stability wasn't tested in HSE06.", "The remaining notes are on the crystal's structure and ground state.", "Without a U, r²SCAN can turn an insulating oxide or halide with moments into a metal.", "r²SCAN can give a metal moments that are too large, or that the real one lacks, and can choose the wrong order."], "caution": "Some of these results are doubtful; see the notes after them.", "values": {"electronic_permittivity": 4.91, "refractive_index": 2.21, "principal_refractive_indices": [2.184, 2.23, 2.23], "birefringence": 0.046, "reflectance_below_the_gap": 0.143, "electronic_polarisability_Å3_per_formula_unit": 20.9, "electronic_permittivity_tensor": [[4.97, 0, 0], [0, 4.97, 0], [0, 0, 4.77]], "born_charges_e": [{"site": "Ba", "mean": 2.73, "tensor": [[2.69, -0.11, 0], [0.11, 2.69, 0], [0, 0, 2.8]]}, {"site": "Sr", "mean": 3.53, "tensor": [[3.51, 0.4, 0], [-0.4, 3.51, 0], [0, 0, 3.57]]}, {"site": "Ru", "mean": 6.9, "tensor": [[7.27, 0.31, 0], [-0.31, 7.27, 0], [0, 0, 6.15]]}, {"site": "O1", "mean": -2.54, "tensor": [[-1.67, -0.06, 0], [0.06, -1.67, 0], [0, 0, -4.28]]}, {"site": "O2", "mean": -2.7, "tensor": [[-3.76, -1.24, 0], [-1.05, -2.66, 0], [0, 0, -1.69]]}]}, "structure": {"cell": {"a": 5.974, "c": 8.695}, "sites": [["Ba", "4d", 0, 0.5, 0.25], ["Sr", "2a", 0, 0, 0], ["Ru", "2b", 0, 0, 0.5], ["O", "4e", 0, 0, 0.276], ["O", "8h", 0.2307, 0.3293, 0]], "relaxed_in": "r²SCAN", "starting_structure": "a guess, made by putting other elements into another crystal's structure, and relaxing or resizing it with learned potentials"}, "ground_state": {"method": "r²SCAN", "program": "dft", "energy_above_hull_meV_per_atom": 2, "magnetic_order": "ferromagnetic", "kind_of_order_is_decided_in_this_method": false}, "notes_on_the_results": {"notes": ["The crystal has no gap in r²SCAN, and a separate run found one of 0.60 eV in HSE06.", "Where the gap without exact exchange is narrow or closed, as it is here, HSE06's electronic permittivity can be far off.", "The remaining notes are on the crystal's structure and ground state.", "The magnetic order is undecided, since the lowest states are too close to rank with confidence.", "The Ru ions lie on a symmetry axis and, by a rough count from the net moment, may have their d level partly filled. Uniform strains that split it led to no clearly lower state, but no run started from a Jahn–Teller distortion that alternates from ion to ion. So r²SCAN could have missed a gap that needs such a distortion, or an order of the orbitals or charges.", "The ground state leaves out spin–orbit coupling, which is strong on Ru, and can change or remove the moments, and with them the order and any gap."]}, "run_times": {"this_property": ["HSE06 single point (10 atoms, 4×4×4 k-mesh, spin-polarised): 28 s on 16 vCPUs (Intel Xeon).", "HSE06 DFPT permittivity and Born charges with their ground state (10 atoms, 4×4×4 k-mesh, 4×4×4 k-mesh for the field's response in a reduced basis, 288-point k-mesh for the sum of the electric susceptibility, 2×2×2 k-mesh for the exact exchange in that response, spin-polarised): 17 min on 32 vCPUs (Intel Xeon).", "Together these used 9.3 vCPU-hours."]}}